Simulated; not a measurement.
{"formula": "Sc6Ru7Al16", "space_group": "Fm-3m", "property": "shifts of the vibrations at Γ with pressure", "method": {"name": "harmonic modes at Γ, from force constants by perturbation theory in r²SCAN, in cells with 2% less and more volume, with the shape and atoms relaxed", "program": "The DFT code, with our own scripts for the modes and their slopes", "known_error": "In our only test on a metal, Sb, the slope was nearly twice the measured one, while in 14 insulators without moments, half of 62 measured slopes, all under 10 cm⁻¹ per GPa, were met within 0.4."}, "notes": ["A Grüneisen parameter is −d ln ν/d ln V, and a slope is that times the frequency over the bulk modulus, both at zero pressure and 0 K.", "In our tests, two codes' Grüneisen parameters differed by up to 0.15 for lines above 170 cm⁻¹, and mostly by up to 0.4 for those from 90 to 150, and none under 90 was compared. For a line near 90 cm⁻¹ that pressure softens fast, they were −5.9 and −4.4.", "In our tests on 20 non-magnetic metals in r²SCAN, 1.5 times the k-points along each axis changed the highest line's Grüneisen parameter by 3% or less in 18, and by 10 and 14% in the other two.", "The k-points can move a metal's low modes far: in our tests a denser mesh raised one by half in one metal, and made a large imaginary one real in another."], "caution": "Some of these results are doubtful; see the notes after them.", "structure": {"cell": {"a": 12.315}, "sites": [["Sc", "24e", 0.289, 0, 0], ["Ru", "4a", 0, 0, 0], ["Ru", "24d", 0, 0.25, 0.25], ["Al", "32f", 0.1205, 0.1205, 0.1205], ["Al", "32f", 0.3351, 0.3351, 0.3351]], "relaxed_in": "r²SCAN", "starting_structure": "a calculated one from the Materials Project"}, "values": {"highest_mode_slope_cm-1_per_GPa": 4.8, "highest_mode_gruneisen_parameter": 1.76, "least_gruneisen_parameter_of_modes_from_50_cm-1": 1.1, "modes": [{"frequency_cm-1": 90, "symmetry": "T2u", "allowed_in": "neither Raman nor infrared", "gruneisen_parameter": 1.6, "slope_cm-1_per_GPa": 1.1, "kinetic_energy_and_motion": "Ru 84%"}, {"frequency_cm-1": 124, "symmetry": "T1u", "allowed_in": "infrared", "gruneisen_parameter": 1.7, "slope_cm-1_per_GPa": 1.5, "kinetic_energy_and_motion": "Ru 79%"}, {"frequency_cm-1": 126, "symmetry": "T2u", "allowed_in": "neither Raman nor infrared", "gruneisen_parameter": 2.0, "slope_cm-1_per_GPa": 1.8, "kinetic_energy_and_motion": "Ru 77%"}, {"frequency_cm-1": 127, "symmetry": "Eg", "allowed_in": "Raman", "gruneisen_parameter": 1.1, "slope_cm-1_per_GPa": 1.0, "kinetic_energy_and_motion": "Sc 82%, Al 18%"}, {"frequency_cm-1": 141, "symmetry": "T2g", "allowed_in": "Raman", "gruneisen_parameter": 1.5, "slope_cm-1_per_GPa": 1.6, "kinetic_energy_and_motion": "Sc 59%, Al 41%"}, {"frequency_cm-1": 150, "symmetry": "T1u", "allowed_in": "infrared", "gruneisen_parameter": 1.3, "slope_cm-1_per_GPa": 1.4, "kinetic_energy_and_motion": "Ru 53%, Sc 39%"}, {"frequency_cm-1": 159, "symmetry": "Eu", "allowed_in": "neither Raman nor infrared", "gruneisen_parameter": 1.1, "slope_cm-1_per_GPa": 1.3, "kinetic_energy_and_motion": "Ru 84%, Al 16%"}, {"frequency_cm-1": 160, "symmetry": "T1u", "allowed_in": "infrared", "gruneisen_parameter": 1.8, "slope_cm-1_per_GPa": 2.1, "kinetic_energy_and_motion": "Sc 55%, Ru 25%, Al 19%"}, {"frequency_cm-1": 164, "symmetry": "A1g", "allowed_in": "Raman", "gruneisen_parameter": 2.1, "slope_cm-1_per_GPa": 2.5, "kinetic_energy_and_motion": "Sc 85%, Al 15%"}, {"frequency_cm-1": 181, "symmetry": "T1g", "allowed_in": "neither Raman nor infrared", "gruneisen_parameter": 1.79, "slope_cm-1_per_GPa": 2.3, "kinetic_energy_and_motion": "Sc 83%, Al 17%"}, {"frequency_cm-1": 185, "symmetry": "T2u", "allowed_in": "neither Raman nor infrared", "gruneisen_parameter": 1.79, "slope_cm-1_per_GPa": 2.4, "kinetic_energy_and_motion": "Sc 67%, Ru 24%"}, {"frequency_cm-1": 185, "symmetry": "A2u", "allowed_in": "neither Raman nor infrared", "gruneisen_parameter": 2.54, "slope_cm-1_per_GPa": 3.4, "kinetic_energy_and_motion": "Ru 62%, Al 38%"}, {"frequency_cm-1": 194, "symmetry": "T1u", "allowed_in": "infrared", "gruneisen_parameter": 1.54, "slope_cm-1_per_GPa": 2.1, "kinetic_energy_and_motion": "Ru 80%, Sc 17%"}, {"frequency_cm-1": 205, "symmetry": "T1u", "allowed_in": "infrared", "gruneisen_parameter": 1.17, "slope_cm-1_per_GPa": 1.7, "kinetic_energy_and_motion": "Ru 76%"}, {"frequency_cm-1": 238, "symmetry": "A2u", "allowed_in": "neither Raman nor infrared", "gruneisen_parameter": 1.68, "slope_cm-1_per_GPa": 2.9, "kinetic_energy_and_motion": "Al 64%, Ru 36%"}, {"frequency_cm-1": 245, "symmetry": "T2g", "allowed_in": "Raman", "gruneisen_parameter": 1.69, "slope_cm-1_per_GPa": 3.0, "kinetic_energy_and_motion": "Al 83%, Sc 17%"}, {"frequency_cm-1": 249, "symmetry": "Eu", "allowed_in": "neither Raman nor infrared", "gruneisen_parameter": 1.3, "slope_cm-1_per_GPa": 2.3, "kinetic_energy_and_motion": "Al 100%"}, {"frequency_cm-1": 251, "symmetry": "A1g", "allowed_in": "Raman", "gruneisen_parameter": 1.66, "slope_cm-1_per_GPa": 3.0, "kinetic_energy_and_motion": "Al 85%, Sc 15%"}, {"frequency_cm-1": 259, "symmetry": "T1g", "allowed_in": "neither Raman nor infrared", "gruneisen_parameter": 1.27, "slope_cm-1_per_GPa": 2.4, "kinetic_energy_and_motion": "Al 92%"}, {"frequency_cm-1": 264, "symmetry": "T1u", "allowed_in": "infrared", "gruneisen_parameter": 1.59, "slope_cm-1_per_GPa": 3.0, "kinetic_energy_and_motion": "Al 69%, Sc 26%"}, {"frequency_cm-1": 270, "symmetry": "T2g", "allowed_in": "Raman", "gruneisen_parameter": 1.53, "slope_cm-1_per_GPa": 3.0, "kinetic_energy_and_motion": "Al 91%"}, {"frequency_cm-1": 282, "symmetry": "T2u", "allowed_in": "neither Raman nor infrared", "gruneisen_parameter": 1.64, "slope_cm-1_per_GPa": 3.3, "kinetic_energy_and_motion": "Al 84%"}, {"frequency_cm-1": 283, "symmetry": "T1u", "allowed_in": "infrared", "gruneisen_parameter": 1.63, "slope_cm-1_per_GPa": 3.3, "kinetic_energy_and_motion": "Al 71%, Ru 15%"}, {"frequency_cm-1": 291, "symmetry": "T1u", "allowed_in": "infrared", "gruneisen_parameter": 1.72, "slope_cm-1_per_GPa": 3.6, "kinetic_energy_and_motion": "Al 84%"}, {"frequency_cm-1": 296, "symmetry": "Eg", "allowed_in": "Raman", "gruneisen_parameter": 1.33, "slope_cm-1_per_GPa": 2.8, "kinetic_energy_and_motion": "Al 82%, Sc 18%"}, {"frequency_cm-1": 299, "symmetry": "A2u", "allowed_in": "neither Raman nor infrared", "gruneisen_parameter": 1.87, "slope_cm-1_per_GPa": 4.0, "kinetic_energy_and_motion": "Al 97%"}, {"frequency_cm-1": 306, "symmetry": "T2g", "allowed_in": "Raman", "gruneisen_parameter": 1.36, "slope_cm-1_per_GPa": 3.0, "kinetic_energy_and_motion": "Al 85%"}, {"frequency_cm-1": 334, "symmetry": "A1g", "allowed_in": "Raman", "gruneisen_parameter": 1.9, "slope_cm-1_per_GPa": 4.6, "kinetic_energy_and_motion": "Al 100%"}, {"frequency_cm-1": 352, "symmetry": "T1g", "allowed_in": "neither Raman nor infrared", "gruneisen_parameter": 1.54, "slope_cm-1_per_GPa": 3.9, "kinetic_energy_and_motion": "Al 92%"}, {"frequency_cm-1": 360, "symmetry": "T2u", "allowed_in": "neither Raman nor infrared", "gruneisen_parameter": 1.63, "slope_cm-1_per_GPa": 4.2, "kinetic_energy_and_motion": "Al 87%"}, {"frequency_cm-1": 364, "symmetry": "Eg", "allowed_in": "Raman", "gruneisen_parameter": 1.53, "slope_cm-1_per_GPa": 4.0, "kinetic_energy_and_motion": "Al 100%"}, {"frequency_cm-1": 367, "symmetry": "Eu", "allowed_in": "neither Raman nor infrared", "gruneisen_parameter": 1.8, "slope_cm-1_per_GPa": 4.7, "kinetic_energy_and_motion": "Al 84%, Ru 16%"}, {"frequency_cm-1": 374, "symmetry": "T2g", "allowed_in": "Raman", "gruneisen_parameter": 1.61, "slope_cm-1_per_GPa": 4.3, "kinetic_energy_and_motion": "Al 99%"}, {"frequency_cm-1": 381, "symmetry": "T1u", "allowed_in": "infrared", "gruneisen_parameter": 1.76, "slope_cm-1_per_GPa": 4.8, "kinetic_energy_and_motion": "Al 90%"}], "bulk_modulus_GPa": 139}, "ground_state": {"method": "r²SCAN", "program": "dft", "energy_above_hull_meV_per_atom": 11, "magnetic_order": "none"}, "notes_on_the_results": {"notes": ["If it's really a metal, free electrons largely hide the infrared lines.", "A separate calculation of its harmonic spectrum, by frozen waves, found no imaginary mode at its own wavevectors."]}, "run_times": {"this_property": ["r²SCAN relaxation in a fixed cell, 3 runs (29 atoms, 6×6×6 k-mesh): from 22 s to 26 s (both of those: 4 steps) on 16 vCPUs (AMD EPYC), summing to 73 s.", "r²SCAN DFPT Γ-point phonons with their ground state, 3 runs (29 atoms, 6×6×6 k-mesh): 36 to 50 min each on 16 vCPUs (AMD EPYC), summing to 2.1 h.", "Together these used 34 vCPU-hours."]}}